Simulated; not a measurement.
{"formula": "Ti6Ir2In", "space_group": "C2/m", "property": "orbital make-up of the electronic states", "method": {"name": "r²SCAN, with Löwdin's projections of the states", "program": "our DFT code", "known_error": "In our tests on 61 crystals, our DFT code and VASP agreed within 0.05 eV on a centre and 1 point on a share nine times in ten, but another choice of orbitals often changes a share by 10 to 60% of itself, and typically moves a centre by 0.1 eV, or by 0.3 for an early metal's d and 0.7 for a metal's p."}, "notes": ["Our DFT code projects the states on free atoms' orbitals, made orthogonal by Löwdin's method, and our own script averages over energy, so counts and shares are approximate.", "A shell's centre is the mean energy of the middle 80% of its filled states, over all its element's atoms, and its marks are the means around their 10% and 90% points. Its count includes its share of the bonds, so a formally empty shell has one too.", "Energies are from the Fermi level, and states are counted down to −12 eV, or −17 for Ti 3d, In 5s and In 5p. A shell may have gaps between its marks, so its centre is a mean and needn't be a level. Weight in a distant band can pull a mark far out, and the centre too.", "Densities of states are of both spins, and are converged to about 5%, except beside narrow peaks and in dips. Those at the Fermi level are averaged over about 0.1 eV, so beside a steep edge they take in its tail.", "The rest of the states lies in shells that aren't named, such as most elements' outer s, or in no orbital, as between the atoms. Most metals' empty p shells aren't projected on, so their neighbours' counts and shares take in part of that weight.", "These states are calculated without spin–orbit coupling, which would split In 5p and Ir 5d."], "structure": {"cell": {"a": 13.839, "b": 3.102, "c": 7.269, "beta": 110.1}, "sites": [["Ti", "4i", 0.2266, 0, 0.3288], ["Ti", "4i", 0.3326, 0, 0.02], ["Ti", "4i", 0.4424, 0, 0.6508], ["Ir", "4i", 0.1122, 0, 0.6587], ["In", "2a", 0, 0, 0]], "relaxed_in": "r²SCAN", "starting_structure": "a calculated one from the Alexandria database"}, "values": {"filled_shells": {"Ti 3d": {"electrons_per_atom": 2.9, "centre_eV": -1.68, "lower_mark_eV": -4.3, "upper_mark_eV": -0.3}, "Ir 5d": {"electrons_per_atom": 8.0, "centre_eV": -3.72, "lower_mark_eV": -4.9, "upper_mark_eV": -2.2}, "In 5s": {"electrons_per_atom": 1.2, "centre_eV": -6.5, "lower_mark_eV": -8.5, "upper_mark_eV": -2.8}, "In 5p": {"electrons_per_atom": 2.7, "centre_eV": -2.95, "lower_mark_eV": -6.2, "upper_mark_eV": -0.8}}, "states_at_the_fermi_level_per_eV_per_atom": 0.69, "mean_states_per_eV_per_atom_in_ranges_from_the_fermi_level": {"−1.5 to 0 eV": 0.95, "−0.3 to 0 eV": 0.75, "0 to 0.3 eV": 0.79, "0 to 1.5 eV": 1.22}, "shares_at_the_fermi_level_percent": {"Ti 3d": 78, "Ir 5d": 9, "In 5p": 2, "the rest": 11}, "states_at_the_fermi_level_per_eV_per_atom_of_its_element": {"Ti 3d": 0.81, "Ir 5d": 0.27, "In 5s": 0.028, "In 5p": 0.15}}, "ground_state": {"method": "r²SCAN", "program": "our DFT code", "energy_above_hull_meV_per_atom": 76, "magnetic_order": "none"}, "repeats": [{"of": "the analysis of the shells", "report": ["Our own script projected VASP's r²SCAN states of our DFT code's structure on free atoms' orbitals, made orthogonal by Löwdin's method, so counts and shares are approximate.", "Filled states per atom, of the shells that this analysis covers, with their centre, and in brackets their mean energies around the 10% and the 90% mark: Ti 3d, 2.9 electrons at −1.69 eV (−4.35 to −0.33); Ir 5d, 8.0 electrons at −3.72 eV (−4.86 to −2.23); In 5s, 1.1 electrons at −6.47 eV (−8.51 to −2.79); In 5p, 2.7 electrons at −2.94 eV (−6.22 to −0.78).", "Energies are from the Fermi level, and states are counted down to −12 eV, or −17 for Ti 3d, In 5s and In 5p. A shell may have gaps between its marks, and a little weight in a distant band can pull either one far out."]}, {"of": "the analysis of the Fermi level", "report": ["Our own script projected VASP's r²SCAN states of our DFT code's structure on free atoms' orbitals, made orthogonal by Löwdin's method, so counts and shares are approximate.", "States at the Fermi level, per eV and per atom of each element: Ti 3d 0.804, Ir 5d 0.266, In 5s 0.029 and In 5p 0.148. So the states there are 78% Ti 3d, 9% Ir 5d, 2% In 5p and 11% in other orbitals.", "All the states, of both spins, per eV and atom: 0.688 at the Fermi level. Below it they average 0.751 over 0.3 eV and 0.948 over 1.5 eV, and above it 0.793 and 1.227.", "Within 1.5 eV of the Fermi level, and averaged over about 0.1 eV, that density is highest (1.61) at +1.25 eV. It is lowest (0.69) at the Fermi level."]}], "notes_on_the_results": {"notes": ["Within 1.5 eV of the Fermi level the density of states, per eV and atom and averaged over about 0.1 eV, is highest (1.61) at +1.25 eV. Within 1.5 eV of the Fermi level it is lowest (0.69) at the Fermi level."]}, "run_times": {"this_property": ["Our DFT code, r²SCAN single point with density of states (9 atoms, 720 k-points, 4,840-point k-mesh for the density of states): 1.8 min on 16 vCPUs (Intel Xeon)."]}}